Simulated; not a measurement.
{"formula": "LiTaO3", "space_group": "R3m", "property": "spontaneous polarisation and its reversal", "method": {"name": "r²SCAN, by the Berry phase along a path from a relaxed non-polar structure, at 0 K", "program": "The DFT code, with our own scripts for that structure, the path, the branch and the barrier", "known_error": "In our tests on 22 ferroelectric phases, the polarisation at 0 K was typically 28% from the one measured at finite temperature and usually too high, by half or more in all five with barriers under 5 meV per atom. At worst it was 6.6 times the measured one in SrBi₂Ta₂O₉ and 3.5 times in Sn₂P₂S₆, or 1.9 and 2.3 times other published values, which we took up only after seeing those misses. No measurement tests the barrier or the field."}, "notes": ["The polarisation is the change from the reference, a non-polar structure halfway to the reversed crystal, on the one branch that the Berry phase follows over 6 points of a path from there to the crystal, which are interpolated and not relaxed. It is the charge that this route carries, and one that moves other atoms, or turns whole molecules, can give another size or the opposite sign.", "The reference was relaxed with its symmetry held, and is given with its own axes, origin and order of sites.", "The shifts of the crystal's sites run from the reference to the crystal, and are measured from the mean of the O atoms.", "The reference is the top of the path. Another route could be easier.", "The ideal field comes from the path's steepest slope of the energy against the polarisation, with the whole crystal turning over at once. Real crystals switch at far lower fields, by moving the walls between domains, if they don't break down first.", "Of two far references that were found, DFT was given only the one that a learned potential, PET-OMat, chose after relaxing each itself. No value here is the potential's.", "References were sought only in the crystal's primitive cell. An antipolar order that needs a larger cell wasn't tried, and could lie far lower, even below the crystal.", "The values leave out spin–orbit coupling.", "The remaining notes are on the crystal's structure and ground state.", "In a wide-gap oxide of Ti, V, Nb, Ta, Mo or W, the gap in r²SCAN is typically 0 to 15% below the measured edge of absorption, by our tests.", "With spin–orbit coupling a gap in r²SCAN is usually too narrow, so it needn't be nearer the real one than the gap without."], "caution": "Some of these results are doubtful; see the notes after them.", "values": {"spontaneous_polarisation_μC_per_cm2": 72.6, "switching_barrier_upper_bound_meV_per_atom": 62.7, "polar_well_depth_upper_bound_meV_per_atom": 62.7, "ideal_switching_field_upper_bound_MV_per_cm": 17.5, "its_components_along_the_axes_μC_per_cm2": {"c": 72.6}, "quanta_between_branches_μC_per_cm2": {"c": 183}, "shifts_along_the_polarisation_Å": {"Li": 0.99, "Ta": 0.26, "O": 0.0}, "reference_band_gap_eV": 2.86, "reference_energy_above_the_crystal_meV_per_atom": 62.7, "reference_structure": {"space_group": "Pm-3m", "cell": {"a": 3.93}, "sites": [["Li", "1a", 0, 0, 0], ["Ta", "1b", 0.5, 0.5, 0.5], ["O", "3c", 0, 0.5, 0.5]]}}, "measured": ["Measured on LiTaO3 (phase not stated): spontaneous polarisation 50 μC/cm² (single crystal, congruent-grown).", "Measured on LiTaO3 (R3c): spontaneous polarisation 50 μC/cm².", "Measured on LiTaO3 (phase not stated): spontaneous polarisation 50 μC/cm² (approximate value at 0 K)."], "structure": {"cell": {"a": 5.509, "c": 7.002}, "sites": [["Li", "3a", 0, 0, 0], ["Ta", "3a", 0, 0, 0.3948], ["O", "9b", 0.1602, 0.8398, 0.1917]], "relaxed_in": "r²SCAN", "starting_structure": "a calculated one from the Alexandria database"}, "ground_state": {"method": "r²SCAN", "program": "dft", "energy_above_hull_meV_per_atom": 105, "magnetic_order": "none"}, "notes_on_the_results": {"notes": ["The path has a gap at every point that was calculated.", "The search went on to far references, which take a large shear, or a shift of over 1.2 Å for some atom or 0.56 Å as a root mean square. Their paths' values are printed only for comparison, since a real crystal may well not switch by so long a route.", "A far one, in space group R32, lies 770 meV per atom above the crystal. Its unrelaxed path's barrier is 770 meV per atom, and it carries 110 μC/cm².", "The remaining notes are on the crystal's structure and ground state.", "The crystal lies 105 meV per atom above another structure of this formula, a measured one (COD 2101846) in space group R3c."]}, "run_times": {"this_property": ["r²SCAN relaxation, 3 runs (5 atoms): from 4 s (175 k-points, 2 steps) to 8 s (128 k-points, 8 steps) on 4 vCPUs (Intel Xeon), summing to 20 s.", "r²SCAN single point, 2 runs (5 atoms, 686 k-points): 5 to 6 s each on 4 vCPUs (Intel Xeon).", "r²SCAN single point with band energies, 5 runs (5 atoms): from 3 s (128 k-points, bands at 4 k-points) to 6 s (175 k-points, bands at 8 k-points) on 4 vCPUs (Intel Xeon), summing to 25 s.", "r²SCAN single point with Berry-phase polarisation, 16 runs (5 atoms): from 3 s (7×7×7 k-mesh) to 8 s (9×9×9 k-mesh) on 4 vCPUs, summing to 92 s.", "The learned potential PET-OMat, screening of polarisation-switching paths (5 atoms, 2 paths): 9 s on 4 vCPUs (AMD EPYC).", "Together these used 10 vCPU-minutes."]}}